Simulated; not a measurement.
{"formula": "TbN", "space_group": "Fm-3m", "property": "the elastic constants, and the bulk, shear and Young's moduli", "method": {"name": "small strains, starting from the crystal as relaxed in rVV10", "program": "VASP 6.6.1", "run_in": "rVV10", "as_run": ["VASP strained the relaxed crystal, in rVV10."], "in_general": "The cell is strained slightly along each independent direction, its atoms are relaxed, and the elastic constants are read from the stresses, in the ground state's own method and magnetic order. The moduli are Hill's means for a dense polycrystal at 0 K. They say how a perfect crystal gives at first, and nothing of when it yields or breaks. Our DFT code, VASP or ABINIT gives the forces and stresses, and our own scripts fit the constants to them. Outside our DFT code they also relax the atoms, and they correct VASP's stress for its cutoff.", "caveats": ["Our PAW files hold the 4f electrons of Tb in the core, as those of a trivalent ion, so its 4f moments and levels are left out unless a method treats that shell by name."]}, "notes": ["VASP strained the relaxed crystal, in rVV10."], "values": {"bulk_modulus_in_GPa": 159, "shear_modulus_in_GPa": 119, "Young's_modulus_in_GPa": 286}, "structure": {"cell": {"a": 4.977}, "sites": [["Tb", "4a", 0, 0, 0], ["N", "4b", 0.5, 0.5, 0.5]], "relaxed_in": "rVV10", "starting_structure": "a measured one from the Crystallography Open Database"}, "notes_on_the_results": {"notes": ["Elastic constants in GPa (atoms relaxed under strains of about 2%): C₁₁ = 325, C₁₂ = 76.5, C₄₄ = 116.", "A polycrystal, by Hill's mean: bulk modulus 159 GPa, shear modulus 119 GPa, Young's modulus 286 GPa, Poisson's ratio 0.20."]}, "run_times": {"this_calculation": ["The learned potential PET-OMat, finite-difference Hessian to precondition DFT's relaxation, 2 runs (2 atoms): 1 s each on 4 vCPUs (Intel Xeon).", "VASP, rVV10 relaxation in a fixed cell for the elastic constants, 2 runs (2 atoms, 23×23×23 k-mesh, 1 step): 77 to 85 s each on 16 vCPUs (Intel Xeon).", "Together these used 43 vCPU-minutes."]}}